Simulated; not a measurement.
{"formula": "Ti3Ge", "space_group": "I-4", "property": "Raman spectrum", "method": {"name": "harmonic modes at Γ, from force constants by displacements in r²SCAN", "program": "The DFT code, with our own scripts for the modes and their symmetries", "known_error": "In our tests on 8 metals, half of 23 measured Raman lines were met within 2.1%, but three were 13 to 15% off."}, "notes": ["Only a few kinds of bond are examined in naming a mode's motion, so it may also stretch others.", "The lines' areas aren't calculated.", "Scattering by magnons is left out.", "The k-points can move a metal's low modes far: in our tests a denser mesh raised one by half in one metal, and made a large imaginary one real in another.", "The remaining notes are on the crystal's structure and ground state.", "A real form can lie above another if it is made at high pressure or temperature. DFT can also misrank two forms, as r²SCAN puts rutile above anatase, and hcp Co above bcc."], "caution": "Some of these results are doubtful; see the notes after them.", "structure": {"cell": {"a": 10.205, "c": 5.143}, "sites": [["Ti", "8g", 0.0281, 0.1449, 0.2312], ["Ti", "8g", 0.0833, 0.6073, 0.0357], ["Ti", "8g", 0.1843, 0.7172, 0.4933], ["Ge", "8g", 0.037, 0.2081, 0.7262]], "relaxed_in": "r²SCAN", "starting_structure": "a calculated one from the Materials Project"}, "values": {"lines_allowed_by_symmetry": 34, "strongest_line_cm-1": null, "strongest_line_percent_of_area": null, "strongest_line_efficiency_1e-9_per_cm_per_sr": null, "total_efficiency_1e-9_per_cm_per_sr": null, "lines": [{"frequency_cm-1": 90, "symmetry": "A", "kinetic_energy_and_motion": "Ge 52%, Ti 48%"}, {"frequency_cm-1": 111, "symmetry": "B", "kinetic_energy_and_motion": "Ge 55%, Ti 45%"}, {"frequency_cm-1": 117, "symmetry": "E", "kinetic_energy_and_motion": "Ti 51%, Ge 49%"}, {"frequency_cm-1": 125, "symmetry": "A", "kinetic_energy_and_motion": "Ge 54%, Ti 46%"}, {"frequency_cm-1": 129, "symmetry": "E", "kinetic_energy_and_motion": "Ti 57%, Ge 43%"}, {"frequency_cm-1": 142, "symmetry": "A", "kinetic_energy_and_motion": "Ti 67%, Ge 33%"}, {"frequency_cm-1": 144, "symmetry": "B", "kinetic_energy_and_motion": "Ge 53%, Ti 47%"}, {"frequency_cm-1": 148, "symmetry": "E", "kinetic_energy_and_motion": "Ti 67%, Ge 33%"}, {"frequency_cm-1": 151, "symmetry": "A", "kinetic_energy_and_motion": "Ti 87%"}, {"frequency_cm-1": 158, "symmetry": "B", "kinetic_energy_and_motion": "Ti 84%, Ge 16%"}, {"frequency_cm-1": 173, "symmetry": "E", "kinetic_energy_and_motion": "Ti 90%"}, {"frequency_cm-1": 173, "symmetry": "B", "kinetic_energy_and_motion": "Ti 96%"}, {"frequency_cm-1": 190, "symmetry": "A", "kinetic_energy_and_motion": "Ti 91%"}, {"frequency_cm-1": 194, "symmetry": "E", "kinetic_energy_and_motion": "Ti 97%"}, {"frequency_cm-1": 205, "symmetry": "B", "kinetic_energy_and_motion": "Ti 94%"}, {"frequency_cm-1": 212, "symmetry": "A", "kinetic_energy_and_motion": "Ti 93%"}, {"frequency_cm-1": 215, "symmetry": "A", "kinetic_energy_and_motion": "Ti 96%"}, {"frequency_cm-1": 220, "symmetry": "B", "kinetic_energy_and_motion": "Ti 93%"}, {"frequency_cm-1": 222, "symmetry": "E", "kinetic_energy_and_motion": "Ti 91%"}, {"frequency_cm-1": 231, "symmetry": "B", "kinetic_energy_and_motion": "Ti 98%"}, {"frequency_cm-1": 235, "symmetry": "A", "kinetic_energy_and_motion": "Ti 91%"}, {"frequency_cm-1": 236, "symmetry": "E", "kinetic_energy_and_motion": "Ti 88%"}, {"frequency_cm-1": 243, "symmetry": "A", "kinetic_energy_and_motion": "Ti 69%, Ge 31%; stretches Ti–Ge"}, {"frequency_cm-1": 248, "symmetry": "B", "kinetic_energy_and_motion": "Ti 76%, Ge 24%; stretches Ti–Ge"}, {"frequency_cm-1": 249, "symmetry": "E", "kinetic_energy_and_motion": "Ti 84%, Ge 16%"}, {"frequency_cm-1": 252, "symmetry": "A", "kinetic_energy_and_motion": "Ti 83%, Ge 17%; stretches Ti–Ge"}, {"frequency_cm-1": 262, "symmetry": "E", "kinetic_energy_and_motion": "Ti 77%, Ge 23%; stretches Ti–Ge"}, {"frequency_cm-1": 269, "symmetry": "B", "kinetic_energy_and_motion": "Ge 51%, Ti 49%; stretches Ti–Ge"}, {"frequency_cm-1": 273, "symmetry": "A", "kinetic_energy_and_motion": "Ti 62%, Ge 38%; stretches Ti–Ge"}, {"frequency_cm-1": 284, "symmetry": "B", "kinetic_energy_and_motion": "Ti 79%, Ge 21%; stretches Ti–Ge"}, {"frequency_cm-1": 287, "symmetry": "E", "kinetic_energy_and_motion": "Ti 63%, Ge 37%; stretches Ti–Ge"}, {"frequency_cm-1": 290, "symmetry": "B", "kinetic_energy_and_motion": "Ti 72%, Ge 28%; stretches Ti–Ge"}, {"frequency_cm-1": 308, "symmetry": "E", "kinetic_energy_and_motion": "Ti 69%, Ge 31%; stretches Ti–Ge"}, {"frequency_cm-1": 309, "symmetry": "A", "kinetic_energy_and_motion": "Ti 67%, Ge 33%; stretches Ti–Ge"}], "optical_modes_by_where_symmetry_allows_them": {"Raman": "12A", "Raman and infrared": "11B + 11E"}}, "ground_state": {"method": "r²SCAN", "program": "dft", "energy_above_hull_meV_per_atom": 16, "magnetic_order": "antiferromagnetic", "kind_of_order_is_decided_in_this_method": false}, "notes_on_the_results": {"notes": ["In r²SCAN the crystal has no gap, so any laser would be in resonance.", "A separate calculation of its harmonic spectrum, by frozen waves, found no imaginary mode at its own wavevectors.", "The remaining notes are on the crystal's structure and ground state.", "Another structure of this formula, one built by analogy in space group P4_2/n, lies 10 meV per atom below the crystal.", "The magnetic order is undecided, since the lowest states are too close to rank with confidence. DFT often gives a metal weak moments that the real one lacks, so this one's may not be real."]}, "run_times": {"this_property": ["r²SCAN finite-difference Γ-point phonons with their ground state (16 atoms, 320 k-points, spin-polarised): 2.1 h on 16 vCPUs (AMD EPYC)."]}}